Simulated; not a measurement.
{"formula": "Li2UGeTe4", "space_group": "P2/m", "property": "refractive index and optical absorption", "method": {"name": "r²SCAN+rVV10 by independent particles, moved to HSE06's gap, without excitons, local fields, phonons or spin–orbit coupling", "program": "dft", "known_error": "We have no test on magnets, and in our tests on 54 other crystals with direct gaps over 1.2 eV, it missed the refractive index measured below the gap by 3% on average."}, "notes": ["Spin–orbit coupling, which is left out, splits a partly filled f shell, and may change the gap and this spectrum markedly.", "The onsets share the error of HSE06's gap. We have no test on such magnets, and in our tests on four magnetic dioxides of actinides HSE06 missed the measured gap by 0.3 eV on average.", "The remaining notes are on the crystal's structure and ground state.", "A partly filled 5f shell has several states in r²SCAN, and a calculation can end in one that is up to 0.1 eV per atom above the lowest, with another gap and another ranking of the magnetic orders.", "The ground state's moments on uranium are the spins alone, without the orbital moments that spin–orbit coupling brings. The real moments on uranium, and their order, may be quite different, or they may vanish.", "r²SCAN+rVV10 can choose the wrong magnetic order, or give one to a crystal that really has none."], "caution": "Some of these results are doubtful; see the notes after them.", "values": {"refractive_index_at_long_wavelengths": 3.28, "electronic_permittivity": 10.8, "refractive_index_at_589_nm": 3.56, "refractive_index_at_589_nm_by_polarisation": {"along b": 2.96, "at 33° from a": 3.47, "at 14° from c": 4.21}, "birefringence_at_long_wavelengths": 0.335, "birefringence_at_589_nm": 1.247, "abbe_number": null, "onset_of_direct_absorption_at_1_per_μm_eV": 1.4, "onset_above_band_gap_eV": 0.39, "onset_of_direct_absorption_at_10_per_μm_eV": 1.88, "direct_absorption_at_589_nm_per_μm": 12, "efficiency_of_an_ideal_solar_cell_0.5_μm_thick_by_direct_absorption_percent": 21.9}, "structure": {"cell": {"a": 7.251, "b": 4.334, "c": 7.503, "beta": 109.59}, "sites": [["Li", "1a", 0, 0, 0], ["Li", "1f", 0, 0.5, 0.5], ["U", "1e", 0.5, 0.5, 0], ["Ge", "1g", 0.5, 0, 0.5], ["Te", "2m", 0.2456, 0, 0.7421], ["Te", "2n", 0.2545, 0.5, 0.2533]], "relaxed_in": "r²SCAN+rVV10", "starting_structure": "a calculated one from the Alexandria database"}, "ground_state": {"method": "r²SCAN+rVV10", "program": "dft", "energy_above_hull_meV_per_atom": 59, "magnetic_order": "antiferromagnetic"}, "notes_on_the_results": {"notes": ["Every transition is moved up by 0.64 eV, which makes the least direct gap 1.06 eV, as in HSE06. The band gap in HSE06 is 1.01 eV, and without phonons nothing is absorbed between the two.", "The transition across r²SCAN+rVV10's least direct gap is forbidden or nearly so: its Kane energy 2|p|²/m is under 0.01 eV. The first transition at that point whose mean Kane energy is 1 eV or more lies 1.76 eV higher.", "Direct absorption that is under 1 per μm, but can still matter in a thick piece, begins at the least direct gap of 1.06 eV.", "Some polarisation reaches 1 per μm at 1.38 eV, and at 1.47 eV all of them do, a spread of 0.09 eV. The first polarisation lies at 28° from c and the last at 49° from c, 76° apart.", "Up to 8 eV, the mean ε₂, smoothed by 0.1 eV, has peaks of 16 at 3.5 eV and 8.0 at 6.4 eV.", "Light of 589 nm lies above the direct gap, so the index there is the real part of a complex one, which we haven't tested and which can change fast with the wavelength. The mean index doesn't rise from 656 nm to 486, where it is 3.86 and 3.82, so it has no Abbe number.", "Sunlight (AM1.5G) offers 47.5 mA/cm² above the band gap of 1.01 eV, of which a film 500 nm thick on a mirror, with no reflection at its front, absorbs 33.3. With only the radiative loss of a perfect absorber with that gap, a film's efficiency would be 21.9%. That is as uncertain as the absorption near the edge.", "The shift exceeds the gap that it corrects, so the strength of the absorption near the edge is uncertain. Where that absorption is strong, the index is uncertain too, even at long wavelengths. In a magnet one shift for all transitions is crude, and those within an ion's own shell, which colour many such crystals, are missing. With uranium, spin–orbit coupling could lower the edge by anything from almost nothing to about 1.2 eV, and no value from this spectrum is corrected for that. If p, d or f levels of uranium and Te form a band edge, spin–orbit coupling mixes them, which can brighten a weak or forbidden transition, though not one that parity forbids, and can shrink the spread between polarisations. r²SCAN+rVV10 misplaces the f levels of uranium, so the transitions from or to them are unreliable.", "The remaining notes are on the crystal's structure and ground state.", "In r²SCAN+rVV10, a gap as narrow as this crystal's is often half the real one, or less."]}, "run_times": {"this_property": ["HSE06 single point with band energies, 2 runs (16 atoms, 20 k-points, bands at 9 k-points, spin-polarised): 17 to 83 min each on 16 vCPUs (Intel Xeon).", "PBEsol+U single point, 2 runs (16 atoms, 6 k-points, spin-polarised): 29 to 53 s each on 4 vCPUs (Intel Xeon).", "PBEsol+U search for the lowest filling of the orbitals (16 atoms, 6 k-points, spin-polarised, light settings): 5.5 min on 4 vCPUs (Intel Xeon).", "r²SCAN+rVV10 single point with independent-particle optics, 2 runs (16 atoms, 192 k-points, spin-polarised): 20 min (1 k-point for the optics, 45 empty bands) and 47 min (104 empty bands, k·p interpolation between the k-points) on 16 vCPUs (Intel Xeon).", "Together these used 45 vCPU-hours."]}}